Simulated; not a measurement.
{"formula": "AgCd2AlTe4", "space_group": "I-42m", "property": "orbital make-up of the electronic states", "method": {"name": "r²SCAN+rVV10, with Löwdin's projections of the states", "program": "our DFT code", "known_error": "In our tests on 61 crystals, our DFT code and VASP agreed within 0.05 eV on a centre and 1 point on a share nine times in ten, but another choice of orbitals often changes a share by 10 to 60% of itself, and typically moves a centre by 0.1 eV, or by 0.3 for an early metal's d and 0.7 for a metal's p."}, "notes": ["Our DFT code projects the states on free atoms' orbitals, made orthogonal by Löwdin's method, and our own script averages over energy, so counts and shares are approximate.", "A shell's centre is the mean energy of the middle 80% of its filled states, over all its element's atoms, and its marks are the means around their 10% and 90% points. Its count includes its share of the bonds, so a formally empty shell has one too.", "In our tests against measurement (in arXiv:1505.05245 and arXiv:2007.11150), r²SCAN put the d states of Zn and Cd 1.6 to 3.2 eV too high.", "Energies are from the valence-band top, and states are counted down to −12 eV, or −17 for Cd 4d, Al 3p, Te 5s and Te 5p. A shell may have gaps between its marks, so its centre is a mean and needn't be a level. Weight in a distant band can pull a mark far out, and the centre too.", "The shares of the highest filled and the lowest empty state are means over any states that are degenerate with them. Those within 0.3 eV can differ, since a flatter band nearby can outweigh that state.", "These states are calculated without spin–orbit coupling, which would split Te 5p.", "The remaining notes are on the crystal's structure and ground state.", "r²SCAN+rVV10 puts Cu's and Ag's filled d levels too high, so such a compound's gap is typically 0.6 to 1.1 eV too narrow, and can close.", "With spin–orbit coupling a gap in r²SCAN+rVV10 is usually too narrow, so it needn't be nearer the real one than the gap without."], "caution": "Some of these results are doubtful; see the notes after them.", "structure": {"cell": {"a": 6.431, "c": 12.524}, "sites": [["Ag", "2a", 0, 0, 0], ["Cd", "4d", 0, 0.5, 0.25], ["Al", "2b", 0, 0, 0.5], ["Te", "8i", 0.239, 0.239, 0.3825]], "relaxed_in": "r²SCAN+rVV10", "starting_structure": "a calculated one, made by putting other elements into a structure from the Materials Project or the Crystallography Open Database and relaxing it with the learned potential PET-OMat"}, "values": {"filled_shells": {"Ag 4d": {"electrons_per_atom": 9.9, "centre_eV": -3.5, "lower_mark_eV": -4.2, "upper_mark_eV": -1.7}, "Cd 4d": {"electrons_per_atom": 10.0, "centre_eV": -8.46, "lower_mark_eV": -8.6, "upper_mark_eV": -8.3}, "Al 3p": {"electrons_per_atom": 1.8, "centre_eV": null, "lower_mark_eV": null, "upper_mark_eV": -1.7}, "Te 5s": {"electrons_per_atom": 1.8, "centre_eV": -11.04, "lower_mark_eV": -11.6, "upper_mark_eV": -7.5}, "Te 5p": {"electrons_per_atom": 4.8, "centre_eV": -2.32, "lower_mark_eV": -4.7, "upper_mark_eV": -0.6}}, "shares_within_0.3_eV_of_the_valence_band_top_percent": {"Te 5p": 83, "Ag 4d": 11, "Cd 4d": 2, "Al 3p": 1, "the rest": 4}, "shares_within_0.3_eV_of_the_conduction_band_bottom_percent": {"Te 5s": 25, "Te 5p": 12, "the rest": 63}, "shares_of_the_highest_filled_state_percent": {"Te 5p": 84, "Ag 4d": 11, "Cd 4d": 2, "Al 3p": 1, "the rest": 3}, "shares_of_the_lowest_empty_state_percent": {"Te 5s": 29, "Te 5p": 3, "the rest": 68}}, "ground_state": {"method": "r²SCAN+rVV10", "program": "our DFT code", "energy_above_hull_meV_per_atom": 1, "magnetic_order": "none"}, "notes_on_the_results": {"notes": ["Part of Al 3p lies far down, among the s bands, which pull its lower mark down to −11.1 eV, and can pull its centre too, which comes out at −5.09 eV, so neither is given as a value.", "At the conduction-band bottom the band is so light that few k-points lie near it, so the shares within 0.3 eV of it may be off by 10 points.", "The rest of the states lies in shells that aren't named, such as most elements' outer s, or in no orbital, as between the atoms. At the conduction-band bottom it is so large that the named shells are a poor description. Most metals' empty p shells aren't projected on, so their neighbours' counts and shares take in part of that weight."]}, "run_times": {"this_property": ["Our DFT code, r²SCAN+rVV10 single point with density of states (8 atoms, 5×5×5 k-mesh, 10×10×10 k-mesh for the density of states): 20 s on 16 vCPUs (AMD EPYC)."]}}